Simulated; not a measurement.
{"formula": "Rb5SbS4Br2", "space_group": "Amm2", "property": "Bader charges", "method": {"name": "r²SCAN+rVV10, with Bader's analysis of the density", "program": "our DFT code", "known_error": "In our tests on over 100 crystals, our DFT code's and VASP's mean charges of an element differed by 0.01 e in the median, and by about 0.3 e at most, in perchlorates, where our DFT code's match a calculation with all the electrons."}, "notes": ["A Bader charge is not an oxidation state: in a salt it's usually smaller, and in an alloy it also counts how the atoms share the space.", "Our own script averages the atoms' charges, and gives any maximum of the density on a bond between two like atoms of a non-metal or metalloid to those atoms.", "The values leave out spin–orbit coupling.", "The remaining notes are on the crystal's structure and ground state.", "The gap in r²SCAN+rVV10 is typically 20 to 30% too narrow, by our tests."], "structure": {"cell": {"a": 10.108, "b": 11.038, "c": 7.954}, "sites": [["Rb", "2a", 0, 0, 0], ["Rb", "8f", 0.2664, 0.1915, 0.4679], ["Sb", "2b", 0.5, 0, 0.9461], ["S", "4c", 0.3101, 0, 0.1157], ["S", "4e", 0.5, 0.1686, 0.7676], ["Br", "4d", 0, 0.2288, 0.7224]], "relaxed_in": "r²SCAN+rVV10", "starting_structure": "a calculated one from the Alexandria database"}, "values": {"mean_charges_e": {"Rb": 0.83, "Sb": 1.68, "S": -1.04, "Br": -0.84}, "mean_basin_volumes_Å3": {"Rb": 29.1, "Sb": 19.1, "S": 39.1, "Br": 45.1}}, "ground_state": {"method": "r²SCAN+rVV10", "program": "our DFT code", "energy_above_hull_meV_per_atom": 55, "magnetic_order": "none"}, "notes_on_the_results": {"notes": ["The basins leave out 7% of the cell, where the density is under 0.001 electrons per bohr³."]}, "run_times": {"this_property": ["Our DFT code, r²SCAN+rVV10 single point with Bader charges (12 atoms, 96 k-points): 45 s on 4 vCPUs (Intel Xeon)."]}}